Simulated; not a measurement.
{"formula": "Rh(O2)F4", "space_group": "P-1", "property": "relaxed structure and formation energy", "method": {"name": "r²SCAN+rVV10", "program": "dft", "known_error": "On crystals of molecules or chains in our tests, it missed measured formation enthalpies by 0.07 eV per atom and volumes by 3% on average; but in 131 F-rich crystals, r²SCAN+rVV10, mostly without a U, made every volume smaller than the measured one, by 6% on average. Its competing phases and elements may have used any of our builds. Put on one zero, their energies agreed within 0.13 meV per atom in nine of ten, but about one magnetic run in fifty ended in another state."}, "notes": ["DFT took every step of the relaxation. No distortion of lower symmetry was looked for, except any that an order of spins or orbitals brings, so the crystal may be unstable against one.", "The hull is built from a list of measured and predicted phases of these elements, in the same method. Most of those were relaxed by a learned potential and then loosely by DFT, which in a few left the potential's cell as it was.", "In our tests the cohesive energies of 22 transition metals missed by 0.4 eV per atom on average, and a compound carries its elements' errors in proportion.", "A label such as F1 counts that element's sites, in the structure's order.", "The formation energy is relative to fcc Rh, O₂ molecules and F₂ molecules.", "Our list of phases has no other structure of this formula, so none was compared.", "Its gap is called direct or indirect in the zone of the magnetic cell, which is twice as large as the crystal's primitive cell and folds its bands.", "Without a U, the gap in r²SCAN+rVV10 of a compound with moments on an open d shell can be several times too narrow.", "The calculation leaves out spin–orbit coupling, which is strong on Rh, and can change or remove the moments, and with them the order and any gap.", "r²SCAN+rVV10 can choose the wrong magnetic order, or give one to a crystal that really has none."], "caution": "Some of these results are doubtful; see the notes after them.", "values": {"formation_energy_eV_per_atom": -1.166, "energy_above_hull_meV_per_atom": 47, "cohesive_energy_eV_per_atom": 3.32, "band_gap_eV": 0.19, "gap_is_direct": false, "least_direct_gap_eV": 0.23, "density_g_per_cm3": 3.6, "volume_Å3_per_atom": 13.9, "magnetic_order": "antiferromagnetic", "kind_of_order_is_decided_in_this_method": true, "net_moment_μB_per_formula_unit": 0.0, "dimensions_of_bonding": 1, "is_polar": false, "nearest_neighbours_Å": {"O–O": 1.19, "Rh–F": 1.87}, "neighbours": {"Rh": "6 F (2 at 1.87, 2 at 1.96 and 2 at 1.99 Å) [RhF₆ octahedron, angles 79 to 101°]", "O": "1 O at 1.19 Å", "F1": "1 Rh at 1.87 Å", "F2": "2 Rh at 1.96 and 1.99 Å (101° apart)"}, "shortest_distances_of_other_pairs_Å": {"Rh–Rh": 3.06}, "lowest_mixture_of_other_formulas": [{"formula": "(O2)RhF6", "space_group": "P-1", "share_of_atoms": 0.429, "formation_energy_eV_per_atom": -1.171, "structure_is_from": "the Materials Project"}, {"formula": "RhF3", "space_group": "R-3c", "share_of_atoms": 0.381, "formation_energy_eV_per_atom": -1.832, "structure_is_from": "the Materials Project"}, {"formula": "O2", "space_group": "C2/m", "share_of_atoms": 0.191, "formation_energy_eV_per_atom": -0.068, "structure_is_from": "the Materials Project"}], "energy_above_that_mixture_meV_per_atom": 47}, "structure": {"cell": {"a": 3.055, "b": 4.475, "c": 8.004, "alpha": 62.94, "beta": 87.61, "gamma": 90.79}, "sites": [["Rh", "1a", 0, 0, 0], ["O", "2i", 0.4871, 0.1259, 0.5074], ["F", "2i", 0.0155, 0.8232, 0.8287], ["F", "2i", 0.4852, 0.7133, 0.1372]], "relaxed_in": "r²SCAN+rVV10", "before_relaxation": {"source": "a calculated one from the Alexandria database", "space_group": "P-1", "cell": {"a": 3.15, "b": 4.415, "c": 7.812, "alpha": 77.25, "beta": 83.3, "gamma": 89.9}, "sites": [["Rh", "1a", 0, 0, 0], ["O", "2i", 0.3808, 0.3909, 0.5025], ["F", "2i", 0.057, 0.8187, 0.7981], ["F", "2i", 0.4706, 0.7366, 0.1032]]}}, "notes_on_the_results": {"notes": ["The crystal's relaxation moved far from the starting structure.", "Through its 6 F, Rh shares edges with 2 Rh. That count leaves out O.", "The strongest bonds, judged by their lengths, form chains and separate O₂ groups, and the shortest contact between those is O–F at 2.64 Å.", "Started from a learned potential's guess instead, DFT relaxes the crystal into another form, which isn't clearly lower."]}, "run_times": {"relaxation_and_ground_state": ["The learned potential PET-MAD, first guess at the structure, which DFT may not use (7 atoms): 18 s on 4 vCPUs (AMD EPYC).", "r²SCAN+rVV10 single point, 4 runs (7 atoms): from 11 s (240 k-points, light settings) to 23 s (105 k-points, spin-polarised) on 4 vCPUs (AMD EPYC), summing to 58 s.", "r²SCAN+rVV10 single point, 52 runs (spin-polarised): from 5 s (7 atoms, 216 k-points, light settings) to 28 s (28 atoms, 60 k-points, light settings) on 16 vCPUs (AMD EPYC), summing to 9.2 min.", "r²SCAN+rVV10 relaxation, 19 runs (spin-polarised): from 8 s (7 atoms, 162 k-points, 2 steps) to 90 s (14 atoms, 216 k-points, 20 steps) on 16 vCPUs (AMD EPYC), summing to 12 min.", "r²SCAN+rVV10 single point with band energies, 3 runs (14 atoms, 210 k-points, spin-polarised): from 12 s (bands at 15 k-points) to 27 s (bands at 359 k-points) on 16 vCPUs (AMD EPYC), summing to 60 s.", "Together these used 5.9 vCPU-hours."]}}